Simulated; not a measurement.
{"formula": "Ba4O3", "space_group": "P-43m", "property": "band gap", "method": {"name": "HSE06, without phonons or spin–orbit coupling, but for the values that name the coupling", "program": "dft"}, "notes": ["HSE06's band edges were sought on its k-mesh, at points where the ground state's bands lie at or near their edges, and where its own levels pointed to a narrower gap. So a place that symmetry doesn't fix is usually taken from those bands, and is only rough.", "Coordinates of k are in the reciprocal axes of the conventional cell."], "caution": "The crystal's structure or ground state is in some doubt; see the notes after the results.", "structure": {"cell": {"a": 6.029}, "sites": [["Ba", "4e", 0.2673, 0.2673, 0.2673], ["O", "3c", 0, 0.5, 0.5]], "relaxed_in": "r²SCAN+rVV10", "starting_structure": "a calculated one from the Alexandria database"}, "values": {"band_gap_eV": 0.45, "gap_type": "indirect", "valence_top_at": "M", "conduction_bottom_at": "X", "least_direct_gap_eV": 0.72, "least_direct_gap_at": "near k = (0.5, 0.28, 0)", "band_gap_with_spin_orbit_eV": 0.45}, "ground_state": {"method": "r²SCAN+rVV10", "program": "dft", "energy_above_hull_meV_per_atom": 123, "band_gap_eV": 0.32, "magnetic_order": "none"}, "notes_on_the_results": {"notes": ["Spin–orbit coupling doesn't change the gap in r²SCAN on this structure, and so is taken not to change HSE06's.", "The remaining notes are on the crystal's structure and ground state.", "Another structure of this formula, one from Alexandria in space group R-3m, lies 79 meV per atom below the crystal."], "on_the_method": {"known_error": "In our tests on 27 semiconductors to which it gave under 1 eV, HSE06 missed the measured gap by 0.2 eV on average."}}, "run_times": {"this_property": ["HSE06 single point with band energies (7 atoms, 5×5×5 k-mesh, bands at 3 k-points): 21 s on 16 vCPUs (AMD EPYC).", "r²SCAN single point, 2 runs (7 atoms): 7 s (54 k-points) and 9 s (256 k-points) on 4 vCPUs (AMD EPYC).", "r²SCAN single point with band energies, 3 runs (7 atoms, 5×5×5 k-mesh): from 8 s (bands at 10 k-points) to 16 s (bands at 28 k-points) on 4 vCPUs (AMD EPYC), summing to 38 s.", "r²SCAN+SOC single point with band energies (7 atoms, 5×5×5 k-mesh, with a search for the band edges over many further k-points): 14 s on 16 vCPUs (AMD EPYC).", "Together these used 13 vCPU-minutes.", "Of these, the runs added for a study of the band edges with spin–orbit coupling (methods run: r²SCAN, r²SCAN+SOC) used 7.3 vCPU-minutes.", "A calculation may also rest on runs that weren't added for it."]}}